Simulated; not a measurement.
{"formula": "Zr2Fe2Co15", "space_group": "R-3m", "property": "plasma frequency and Fermi velocity", "method": {"name": "r²SCAN", "program": "The DFT code and BoltzTraP2 26.3.1", "known_error": "In our tests on 28 metals, its plasma frequencies missed the measured ones by 13% in the median and were mostly too high, most of all in the magnets Fe and FeSn, at 1.7 and 2.6 times the measured."}, "notes": ["BoltzTraP2 interpolated the bands from 2128 irreducible k-points. The sums over the Fermi surface are at 300 K, without spin–orbit coupling. The plasma frequency is Drude's, unscreened. All electrons are taken to have one mean free path λ, which isn't calculated. Correlations that make electrons heavier are left out.", "These are the figures of the magnetic order that is given, and can change much with that order.", "The remaining notes are on the crystal's structure and ground state.", "r²SCAN puts the magnetic metals Cr, Fe and Co too low in energy beside many of their compounds, so one that has been made can seem unstable, most of all where that element is among its competing phases.", "r²SCAN can give a metal moments that are too large, or that the real one lacks, and can choose the wrong order."], "structure": {"cell": {"a": 8.172, "c": 11.972}, "sites": [["Zr", "6c", 0, 0, 0.3471], ["Fe", "6c", 0, 0, 0.0998], ["Co", "9d", 0.5, 0, 0.5], ["Co", "18f", 0.2917, 0, 0], ["Co", "18h", 0.1635, 0.8365, 0.4827]], "relaxed_in": "r²SCAN", "starting_structure": "a calculated one from the Alexandria database"}, "values": {"plasma_frequency_eV": 3.36, "rms_fermi_velocity_1e5_m_per_s": 2.68, "resistivity_times_mean_free_path_1e-16_ohm_m2": 16.3, "lowest_plasma_frequency_eV": 3.24, "highest_plasma_frequency_eV": 3.59, "resistivity_times_mean_free_path_along_best_axis_1e-16_ohm_m2": 15.2, "resistivity_times_mean_free_path_along_worst_axis_1e-16_ohm_m2": 16.9, "spin_polarisation_of_current_percent": 76}, "ground_state": {"method": "r²SCAN", "program": "dft", "energy_above_hull_meV_per_atom": 55, "magnetic_order": "ferromagnetic"}, "notes_on_the_results": {"notes": ["The plasma frequency is 3.24 eV in the ab plane and 3.59 along c, with a root mean square of 3.36.", "The resistivity times λ is 16.9 × 10⁻¹⁶ Ω m² in the ab plane and 15.2 along c, with a harmonic mean of 16.3.", "The mean plasma frequency is 3.15 eV for the majority spin and 1.17 eV for the minority spin, which add in squares. In these sums the two spins have 0.18 and 0.55 states per eV and atom, with root-mean-square velocities of 5.09 and 1.08 × 10⁵ m/s. With one relaxation time, the current's spin polarisation is 76%, in favour of the majority spin."]}, "run_times": {"this_property": ["r²SCAN single point with band energies, 25 runs (19 atoms, 500 k-points, spin-polarised): from 33 s (bands at 100 k-points) to 2.7 min (bands at 224 k-points) on 16 vCPUs, summing to 34 min.", "BoltzTraP2, band interpolation and Boltzmann transport, 5 runs (19 atoms, 22 bands): from 7 s (50 irreducible k-points) to 43 s (2,128 irreducible k-points) on 4 vCPUs (AMD EPYC), summing to 79 s.", "Together these used 9.3 vCPU-hours."]}}